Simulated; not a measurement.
{"fragment": "Ir(cyclo[CCH2CH2CHCHCH2CH2CH])(acac)", "formula": "IrC13H18O2", "abbreviations": {"acac": "acetylacetonate, C5H7O2"}, "face": "Ir(111)", "about": "Part of a network of reactions for the thermal atomic layer deposition of Ir on itself. The slab was cut from the crystal at rev-vdW-DF2's lattice (a = 3.859 Å), and is 11.1 Å thick, with its lowest 67% of atoms held. In rev-vdW-DF2's tests of this slab with Cl, CO and an adatom, a finer k-mesh than the energies' moved an energy of adsorption by up to 0.02 eV (1.0%), a wider cell (where the site was the same) by 0.05 eV (2.3%), and more held layers by 0.06 eV (2.9%), where the percentages are of those energies' mean size.", "method": "Plane-wave PAW DFT. rev-vdW-DF2 made the structures and vibrations, from starts that learned potentials proposed, and r²SCAN+rVV10, optB88-vdW and RPBE are single points on those structures. optB88-vdW is close kin to rev-vdW-DF2, so their agreement shows little, and RPBE has no dispersion, so it binds large fragments too weakly. A star marks what is adsorbed. Each fragment is alone in its cell on a clean face, where a film that grows is crowded and rough. Energies are electronic, with no zero-point energy unless they say so. The slab is Ir150, with its lowest 100 atoms held, in a cell of 1.61 nm² by 30 Å, with a dipole correction. Its k-mesh is 2×2 shifted for structures and 3×3 shifted for energies, which are extrapolated from a Gaussian smearing of 0.2 eV. Each energy had a search for lower electronic states. rev-vdW-DF2's also tested for a magnet, and the other methods have spin only where it found one. Free molecules and solids were relaxed in rev-vdW-DF2 too, in cells and meshes of their own, and each method has one cutoff for them and the slab. Atoms count as bonded within 1.22 times the sum of their covalent radii plus 0.1 Å, and hollows of different stacking aren't told apart. Wavenumbers are with the slab held still, so by the reduced mass the stretch of a bond to one of its atoms is too low, by up to about half where that atom is much the lighter.", "search": "The learned potential PET-MAD relaxed 112 starts, which were made by docking it at random sites. It then tried 96 changes to the lowest. Another learned potential relaxed 144 more starts. DFT relaxed 4 of the proposed structures.", "known_errors": ["Against 9 binding energies of H, O and small molecules on Ru, Rh and Ir, derived from measurements, the mean absolute error was 0.33 eV (29% of the mean size) in rev-vdW-DF2, 0.49 (43%) in r²SCAN+rVV10, 0.33 (29%) in optB88-vdW and 0.29 (25%) in RPBE. In rev-vdW-DF2, all of them were too strong. RPBE's error is mostly that of NH₃ and two alkanes, which it binds too weakly or not at all. In rev-vdW-DF2, 7 differences between them of over 0.2 eV (0.61 on average) were 25% off, and 100% had the right sign. So rev-vdW-DF2 missed our pass mark (0.2 eV and 25%, with differences under 50% off and 85% right in sign). Trends between faces are barely tested. No measured case had a halogen, a precursor or a large ligand, or was on Mo or a compound.", "In all 26 whole reactions that were checked against tabulated enthalpies (of metal halides, carbonyls and RuO₄), all four methods put the way from the gaseous precursor to the film too far uphill, by a mean 1.6 to 1.9 eV a molecule (47% to 57% of the mean size). Their spread doesn't show this error, and how it's shared among the steps is unknown.", "A random 75 early fragments were searched again, about three times as hard and from another seed. In rev-vdW-DF2 that found a state over 0.1 eV lower (3% of a mean formation energy) in 6 of them, by at most 0.8 eV. The larger ones among them had had about 50 to 65 starts on PET-MAD, where later ones have 112."], "first_starts_that_became_something_else_on_PET-MAD": {"Ir(cyclo[CCH2CH2CHCHCH2CH2CH])(CH3C(O)CC(CH3)O)* + H*": 2, "IrH(cyclo[CCH2CH2CHCHCH2CH2CH])(CH3C(O)CC(CH3)O)*": 2, "Ir(cyclo[CCCH2CH2CHCHCH2CH2])(acac)* + H*": 1, "Ir(cyclo[CCH2CH2CHCHCH2CH2CH])* + acac*": 1, "others": 1}, "formation_energy_eV": {"reaction": "Ir(solid) + 13 CH4(g) + 2 H2O(g) → Ir(cyclo[CCH2CH2CHCHCH2CH2CH])(acac)* + 19 H2(g)", "rev-vdW-DF2": 11.19, "r²SCAN+rVV10": 12.26, "optB88-vdW": 10.94, "RPBE": 16.43, "range": "5.49 eV, 43% of their mean size (1.32 eV without RPBE)", "signs": "agree"}, "in_rev-vdW-DF2": {"bonded": "Ir to 3 Ir; C to 1 Ir (×3)", "bonds_to_the_slab_Å": {"Ir1–Ir(s)": [2.57, 2.62, 2.75], "C8–Ir(s)": [2.25], "C16–Ir(s)": [2.1], "C17–Ir(s)": [2.13]}, "own_bonds_Å": {"C2–C6": 1.51, "Ir1–O7": 2.32, "C6–O7": 1.26, "C6–C8": 1.47, "C8–C10": 1.48, "C10–C11": 1.51, "Ir1–O15": 2.18, "C10–O15": 1.26, "Ir1–C16": 2.06, "C16–C17": 1.51, "C17–C19": 1.53, "C19–C22": 1.52, "Ir1–C25": 2.17, "C22–C25": 1.51, "Ir1–C27": 2.18, "C25–C27": 1.43, "C27–C29": 1.53, "C16–C32": 1.52, "C29–C32": 1.56}, "bader_charge_e": 0.09, "bader_charges_e": {"Ir1": 0.62, "C2": 0.0, "C6": 0.84, "O7": -1.09, "C8": -0.12, "C10": 0.81, "C11": 0.0, "O15": -1.09, "C16": -0.2, "C17": -0.1, "C19": 0.05, "C22": 0.05, "C25": -0.08, "C27": -0.1, "C29": 0.05, "C32": 0.04}, "work_function_eV": {"clean": 5.75, "with_it": 4.35}, "d_band_centre_of_the_bonded_atoms_when_clean_eV": -2.13, "largest_move_of_a_slab_atom_Å": 0.21, "wavenumbers_cm-1": "53 67 76 99 115 120 129 137 142 161 165 167 176 189 215 218 235 243 272 295 309 340 367 384 402 423 448 487 498 548 560 603 612 650 665 680 762 803 823 829 849 856 887 887 936 948 968 970 978 986 990 992 997 1000 1054 1067 1114 1148 1151 1166 1180 1184 1190 1221 1255 1272 1286 1320 1327 1333 1340 1345 1358 1393 1395 1396 1412 1416 1420 1428 1433 1448 1474 1515 2852 2885 2899 2917 2918 2924 2927 2946 2959 2987 2988 2995 3004 3009 3017 3038 3043 3050", "poses_and_their_eV_above_it_on_the_structures_mesh": [["Ir to 3 Ir; C to 1 Ir (×3)", 0.0], ["Ir to 3 Ir; C to 1 Ir (×3); O to 1 Ir", 0.01], ["Ir to 3 Ir; C to 1 Ir (×3); O to 1 Ir", 0.12], ["Ir to 3 Ir; C to 1 Ir (×3); O to 1 Ir", 0.21]], "structure_Å": "Ir1 0.00 0.00 2.17; C2 3.25 3.05 3.33; H3 4.08 2.35 3.20; H4 3.49 4.01 2.84; H5 3.11 3.25 4.41; C6 1.97 2.46 2.80; O7 1.84 1.21 2.88; C8 0.91 3.38 2.36; H9 1.14 4.41 2.66; C10 -0.46 3.02 2.78; C11 -1.31 4.12 3.37; H12 -2.37 3.87 3.29; H13 -1.11 5.08 2.90; H14 -1.04 4.20 4.44; O15 -0.92 1.85 2.86; C16 1.02 -1.78 2.17; C17 0.33 -3.13 2.14; H18 1.12 -3.88 2.32; C19 -0.76 -3.42 3.18; H20 -1.30 -4.33 2.88; H21 -0.24 -3.68 4.12; C22 -1.76 -2.31 3.47; H23 -2.49 -2.23 2.64; H24 -2.35 -2.60 4.36; C25 -1.21 -0.92 3.72; H26 -2.02 -0.19 3.86; C27 0.04 -0.52 4.28; H28 0.01 0.43 4.82; C29 1.27 -1.39 4.58; H30 1.92 -0.85 5.28; H31 0.97 -2.33 5.07; C32 2.07 -1.69 3.27; H33 2.77 -0.87 3.08; H34 2.65 -2.62 3.35; Ir(s) -1.46 -1.05 0.08; Ir(s) -0.08 1.28 -0.07; Ir(s) 1.31 -1.12 0.20; Ir(s) 1.25 3.61 0.15; Ir(s) -0.10 -3.46 0.09"}, "run_times": ["a search for a fragment's poses with the learned potential PET-MAD (184 atoms): 1,645 s on 16 vCPUs (AMD EPYC).", "relaxations with a learned potential, and not DFT (184 atoms): 18 s on one shared H100.", "rev-vdW-DF2 relaxation of a slab, 5 runs (150 to 184 atoms): 177 to 1,354 s each on 16 vCPUs (AMD EPYC).", "a run of the DFT code that needed more memory, 3 runs (150 to 184 atoms): 260 to 372 s each on 16 vCPUs (AMD EPYC).", "rev-vdW-DF2 single point on a slab, with a search for lower electronic states, 3 runs (150 to 184 atoms): 962 to 1,519 s each on 32 vCPUs (AMD EPYC, Intel Xeon).", "r²SCAN+rVV10 single point on a slab, with a search for lower electronic states, 2 runs (150 to 184 atoms): 475 to 833 s each on 16 vCPUs (AMD EPYC).", "optB88-vdW single point on a slab, with a search for lower electronic states, 2 runs (150 to 184 atoms): 189 to 338 s each on 16 vCPUs (AMD EPYC).", "RPBE single point on a slab, with a search for lower electronic states, 2 runs (150 to 184 atoms): 123 to 293 s each on 16 vCPUs (AMD EPYC).", "rev-vdW-DF2 single point on a slab, with a search for lower electronic states (150 atoms): 111 s on 16 vCPUs (AMD EPYC).", "rev-vdW-DF2 force constants of an adsorbate by finite differences in the DFT code, 6 runs (184 atoms): 2,003 to 3,164 s each on 16 vCPUs (AMD EPYC)."]}